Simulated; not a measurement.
{"material": "bilayer PbBi₂Te₂S₂", "family": "van der Waals bilayers", "design": {"layer": "PbBi2Te2S2"}, "joint": "bilayer PbBi₂Te₂S₂", "method": "Two layers in vacuum, at 0 K, with their atoms and lattice relaxed in r²SCAN+rVV10 (PAW, 500 eV, and 700 eV for the lattice). They are also pressed up to 1.2 Å closer and relaxed again, and the lower minimum is kept. Stiffnesses are those between the layers' centres of mass, with each plane of atoms free to move as a whole, and that for shear is the mean of two directions. The parted layers keep the joint's lattice. Where a crystal has two unlike gaps that alternate, only one is calculated. Band gaps are found on a k-mesh, where any spin–orbit shift is r²SCAN's, and any shift to HSE06 is interpolated from a mesh that may be coarser. Energies and forces have no spin–orbit coupling or dipole correction. No other stacking, magnetic order or charge-density wave is sought.", "check_against_measurements": {"summary": "Against the shear modes of few-layer graphene, hBN and 18 stacks of chalcogenides, measured by Raman scattering or pump and probe, the mean shear stiffness was 38% off in a change between two of them, and it met the check's bar only without Bi₂Te₃ (Zhao et al., 2014), which had been set aside beforehand. It was too low in every case, and by 26 to 62% in the tellurides, among them MnBi₂Te₄ (Bartram et al., 2022), the only magnet or ternary, and one crystal's softer direction was threefold off (Froehlicher et al., 2017). Against breathing modes the normal stiffness was too low in 17 of 20 crystals, and most of its error is from Bi₂Te₃ and MnBi₂Te₄, whose measurements others contradict. The gap was 0.15 Å wider on average than 26 bulk crystals' (Crystallography Open Database), or 0.08 Å without the four whose outermost atoms are pnictogens. The work of separation missed its bar, and at 0.19 J/m² off in a change did no better than predicting none.", "properties": {"shear stiffness": {"bar": "met", "least_change_taken_as_resolved": "40%"}, "normal stiffness": {"bar": "missed, with an error in a change of 76% on all 20 crystals, against a bar of 28%, and 104% for predicting no change", "least_change_taken_as_resolved": "80%"}, "gap between the layers": {"bar": "missed, with an error in a change of 0.33 Å, against a bar of 0.15, and 0.64 for predicting no change", "least_change_taken_as_resolved": "0.35 Å"}}, "failed": {"work of separation": "an error in a change of 0.19 J/m², against a bar of 0.10 and 0.19 for predicting no change"}}, "start": "The layers began as they lie in a library's structure of the crystal, which a learned potential had relaxed. Their gap began at 3.26 Å. Once relaxed, they were pressed 1.2 Å closer and relaxed again, which led to the same energy, within 0.002 J/m².", "spins": "The calculation has no spin polarisation.", "k_mesh": [15, 15], "values": {"normal_stiffness_GPa_per_nm": 32.0, "breathing_mode_per_cm": 13.3, "breathing_mode_share_of_rigid_motion": 0.98, "shear_stiffness_GPa_per_nm": 13.5, "shear_modes_per_cm": [8.6, 8.6], "gap_between_outermost_nuclei_angstrom": 3.17, "nearest_atoms": "Te–Te", "nearest_distance_angstrom": 4.0, "work_of_separation_J_per_m2": 0.295, "rigid_pull_angstrom_and_J_per_m2": [[-0.3575, 0.0325], [-0.1775, 0.007], [0.0025, 0.0], [0.1825, 0.0056], [0.3625, 0.0194], [0.5425, 0.0379], [0.7225, 0.0587], [0.9025, 0.0802], [1.0825, 0.1012]], "one_layer_as_it_lies_in_the_joint": {"method": "HSE06 plus r²SCAN's spin–orbit shift", "band_gap_eV": 0.73}, "bilayer": {"method": "HSE06 plus r²SCAN's spin–orbit shift", "band_gap_eV": 0.38}}, "structure_before_relaxing": {"lattice_angstrom": [[4.3136, 0.0, 0.0], [-2.1568, 3.7357, 0.0], [0.0, 0.0, 38.88]], "symbols": ["Bi", "Te", "S", "Pb", "S", "Bi", "Te", "Bi", "Te", "S", "Pb", "S", "Bi", "Te"], "positions_angstrom": [[0.0, 0.0, 16.05], [2.157, 1.245, 17.811], [0.0, 2.49, 14.323], [2.157, 1.245, 12.63], [0.0, 0.0, 10.936], [0.0, 2.49, 9.209], [2.157, 1.245, 7.449], [2.157, 1.245, 29.671], [0.0, 2.49, 31.431], [0.0, 0.0, 27.944], [0.0, 2.49, 26.25], [2.157, 1.245, 24.557], [0.0, 0.0, 22.83], [0.0, 2.49, 21.069]], "layer": [0, 0, 0, 0, 0, 0, 0, 1, 1, 1, 1, 1, 1, 1]}, "structure": {"lattice_angstrom": [[4.2371, 0.0, 0.0], [-2.1186, 3.6695, 0.0], [0.0, 0.0, 38.88]], "symbols": ["Bi", "Te", "S", "Pb", "S", "Bi", "Te", "Bi", "Te", "S", "Pb", "S", "Bi", "Te"], "positions_angstrom": [[0.0, 0.0, 16.074], [2.119, 1.223, 17.854], [0.0, 2.446, 14.32], [2.119, 1.223, 12.628], [0.0, 0.0, 10.936], [0.0, 2.446, 9.178], [2.119, 1.223, 7.404], [2.119, 1.223, 29.699], [0.0, 2.446, 31.474], [0.0, 0.0, 27.941], [0.0, 2.446, 26.249], [2.119, 1.223, 24.557], [0.0, 0.0, 22.803], [0.0, 2.446, 21.024]], "layer": [0, 0, 0, 0, 0, 0, 0, 1, 1, 1, 1, 1, 1, 1]}, "run_times": ["r²SCAN+rVV10 relaxation of the lattice in the DFT code, 2 runs (14 atoms): 127 to 187 s each on 16 vCPUs (AMD EPYC, Intel Xeon).", "r²SCAN+rVV10 relaxation, 3 runs (7 to 14 atoms): 15 to 34 s each on 16 vCPUs (AMD EPYC, Intel Xeon).", "r²SCAN+rVV10 single points, 9 runs (14 atoms): 138 to 1,018 s each on 16 vCPUs (AMD EPYC, Intel Xeon).", "r²SCAN+rVV10 band edges, 4 runs (7 to 14 atoms): 5 to 16 s each on 16 vCPUs (AMD EPYC).", "r²SCAN spin–orbit band edges (7 atoms): 87 s on 16 vCPUs (Intel Xeon).", "HSE06 band edges, 2 runs (7 to 14 atoms): 46 to 234 s each on 16 vCPUs (AMD EPYC, Intel Xeon).", "r²SCAN spin–orbit band edges (14 atoms): 38 s on 60 vCPUs (AMD EPYC)."]}